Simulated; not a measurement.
{"formula": "Mg2TaN3", "space_group": "Cmc2_1", "property": "Seebeck coefficient against doping and temperature", "of": {"carriers": "holes"}, "method": {"name": "Boltzmann equation at a constant relaxation time, on HSE06's bands with spin–orbit coupling, as our own script fitted them to its levels and r²SCAN's", "program": "The DFT code and BoltzTraP2 26.3.1", "known_error": "In our only tests with gaps over 1 eV in r²SCAN, on three oxides and TiCoSb, whose gaps reach 2.2 eV, it fell short of all 14 measured coefficients, typically by a third."}, "notes": ["BoltzTraP2 interpolated the bands from 318 k-points that symmetry leaves distinct, and misses further points near the edges by about 3 meV.", "Each mass is that of one parabolic band with as many holes and the same conductivity or Seebeck coefficient.", "The values without an axis are for grains of all orientations side by side.", "While one sign of carrier conducts, the coefficient depends on how the relaxation time changes with energy, and not on its length. The second set of values has scattering in proportion to the density of states, which in doped crystals missed measurements by more, nearly always falling short, and sometimes had the wrong sign.", "Doping only moves the Fermi level in the static crystal's bands, which is crude at 10²¹ per cm³. Phonon drag and polarons are left out, and whether the crystal can be so doped or so heated isn't calculated.", "The remaining notes are on the crystal's structure and ground state.", "The gap in r²SCAN is typically 20 to 30% too narrow, by our tests."], "caution": "Some of these results are doubtful; see the notes after them.", "structure": {"cell": {"a": 10.123, "b": 5.94, "c": 5.259}, "sites": [["Mg", "8b", 0.1696, 0.1612, 0], ["Ta", "4a", 0, 0.3321, 0.4995], ["N", "4a", 0, 0.3498, 0.876], ["N", "8b", 0.1557, 0.176, 0.3994]], "relaxed_in": "r²SCAN", "starting_structure": "a calculated one from the Materials Project"}, "values": {"net_doping_per_cm3": [1e+18, 1e+19, 1e+20, 1e+21], "seebeck_coefficient_microvolt_per_K": {"300 K": [686, 488, 292, 117], "600 K": [770, 572, 375, 184], "900 K": [817, 619, 421, 227]}, "seebeck_coefficient_with_scattering_by_density_of_states_microvolt_per_K": {"300 K": [636, 438, 244, 76], "600 K": [715, 517, 319, 129], "900 K": [764, 566, 368, 174]}, "seebeck_coefficient_by_axis_microvolt_per_K": {"a": {"300 K": [708, 510, 314, 138], "600 K": [801, 602, 405, 213], "900 K": [843, 644, 446, 250]}, "b": {"300 K": [695, 497, 301, 123], "600 K": [774, 576, 378, 186], "900 K": [817, 619, 420, 225]}, "c": {"300 K": [681, 483, 287, 111], "600 K": [763, 565, 367, 177], "900 K": [811, 613, 415, 221]}}, "conductivity_over_relaxation_time_1e18_per_ohm_m_s": {"300 K": [0.017, 0.17, 1.7, 16], "600 K": [0.014, 0.14, 1.4, 13], "900 K": [0.011, 0.11, 1.1, 11]}, "conductivity_over_relaxation_time_by_axis_1e18_per_ohm_m_s": {"a": {"300 K": [0.0058, 0.058, 0.58, 6.4], "600 K": [0.0061, 0.061, 0.61, 6.1], "900 K": [0.0055, 0.055, 0.55, 5.4]}, "b": {"300 K": [0.0091, 0.091, 0.92, 9.3], "600 K": [0.0082, 0.082, 0.82, 7.7], "900 K": [0.0066, 0.066, 0.65, 6.1]}, "c": {"300 K": [0.036, 0.36, 3.6, 33], "600 K": [0.029, 0.29, 2.9, 26], "900 K": [0.022, 0.22, 2.2, 20]}}, "fermi_level_below_the_valence_band_top_eV": {"300 K": [-0.14, -0.08, -0.02, 0.07], "600 K": [-0.34, -0.22, -0.1, 0.03], "900 K": [-0.57, -0.39, -0.21, -0.02]}, "conductivity_mass_in_electron_masses": {"300 K": [1.7, 1.7, 1.7, 1.7], "600 K": [2.0, 2.0, 2.0, 2.1], "900 K": [2.5, 2.5, 2.5, 2.6]}, "seebeck_mass_in_electron_masses": {"300 K": [4.5, 4.5, 4.4, 4.4], "600 K": [4.3, 4.3, 4.3, 4.2], "900 K": [4.1, 4.1, 4.1, 4.0]}, "highest_power_factor_over_relaxation_time_1e10_W_per_m_K2_s": {"300 K": 23, "600 K": 45, "900 K": 55}, "doping_at_that_power_factor_per_cm3": {"300 K": 6e+20, "600 K": 1e+21, "900 K": 1e+21}, "seebeck_coefficient_at_that_power_factor_microvolt_per_K": {"300 K": 148, "600 K": 184, "900 K": 227}, "gap_of_these_bands_eV": 4.14}, "ground_state": {"method": "r²SCAN", "program": "dft", "energy_above_hull_meV_per_atom": 53, "magnetic_order": "none"}, "notes_on_the_results": {"notes": ["The bands are r²SCAN's, corrected by a fit to HSE06's own levels at 42 k-points. Near the edges the fit misses a point that is left out of it by about 3 meV, on average.", "The bands have a gap of 4.14 eV, against a gap of 3.37 eV in r²SCAN with spin–orbit coupling.", "Within 0.3 eV of their top, the valence bands have maxima at the zone-boundary point k = (0, 0, 0.5) (one valley, shared by 2 bands), at the zone-boundary point k = (1, 0, 0) (one valley, 0.15 eV lower), at the zone-boundary point k = (1, 0, 0) (one valley, in one spin–orbit branch, 0.25 eV lower) and at a point near k = (0.43, 0.49, 0.32) (4 valleys, in one spin–orbit branch, 0.26 eV lower). Here k is in the reciprocal axes of the conventional cell. Valleys with a barrier of under 15 meV between them count as one. Where the coupling parts the spins, a valley that is named for a point may lie beside it.", "The highest power factor is sought among the dopings of 10¹⁷ to 10²¹ per cm³ that give the coefficient the carriers' own sign, and leave the Fermi level within 0.5 eV of the gap. At 600 and 900 K it is still rising at one of those limits.", "The remaining notes are on the crystal's structure and ground state.", "The crystal lies 53 meV per atom above another structure of this formula, one built by analogy with a form of Mg₂NbN₃, in space group C2/m."]}, "run_times": {"this_property": ["r²SCAN+SOC single point with band energies, 6 runs (12 atoms, 72 k-points): from 10 s (bands at 36 k-points) to 87 s (bands at 104 k-points) on 16 vCPUs, summing to 3.7 min.", "Gaussian-process model of a hybrid's correction to the bands, 3 runs: 2 to 3 s each on 4 vCPUs (Intel Xeon), summing to 8 s.", "HSE06+SOC single point with band energies, 2 runs (12 atoms, 36 k-points, light settings): 2.6 min (bands at 18 k-points) and 3.1 min (bands at 12 k-points) on 16 vCPUs (Intel Xeon).", "BoltzTraP2, band interpolation and Boltzmann transport (12 atoms, 20 bands, 318 irreducible k-points): 10 s on 4 vCPUs (Intel Xeon).", "BoltzTraP2, band interpolation and search for valleys (12 atoms, 20 bands, 318 irreducible k-points): 3 s on 4 vCPUs (Intel Xeon).", "Together these used 2.5 vCPU-hours."]}}